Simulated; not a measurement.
{"formula": "K3ZnF6", "space_group": "P2_1/c", "property": "orbital make-up of the electronic states", "method": {"name": "r²SCAN, with Löwdin's projections of the states", "program": "our DFT code", "known_error": "In our tests on 61 crystals, our DFT code and VASP agreed within 0.05 eV on a centre and 1 point on a share nine times in ten, but another choice of orbitals often changes a share by 10 to 60% of itself, and typically moves a centre by 0.1 eV, or by 0.3 for an early metal's d and 0.7 for a metal's p."}, "notes": ["Our DFT code projects the states on free atoms' orbitals, made orthogonal by Löwdin's method, and our own script averages over energy, so counts and shares are approximate.", "A shell's centre is the mean energy of the middle 80% of its filled states, over all its element's atoms, and its marks are the means around their 10% and 90% points. Its count includes its share of the bonds, so a formally empty shell has one too.", "What a shell has below the lowest energy that is counted, as in the 2s bands of N, O and F, is left out, so its count can be short.", "In our tests against measurement (in arXiv:1505.05245 and arXiv:2007.11150), r²SCAN put the d states of Zn and Cd 1.6 to 3.2 eV too high.", "Energies are from the Fermi level, and states are counted down to −12 eV, or −17 for K 3p and Zn 3d. A shell may have gaps between its marks, so its centre is a mean and needn't be a level. Weight in a distant band can pull a mark far out, and the centre too.", "Densities of states are of both spins, and are converged to about 5%, except beside narrow peaks and in dips. Those at the Fermi level are averaged over about 0.1 eV, so beside a steep edge they take in its tail.", "The empty d shell of K isn't projected on, though those of Ca, Sr and Ba are. So the other atoms' figures take in part of that weight, and can read up to about a fifth higher than they would beside one of those three.", "The rest of the states lies in shells that aren't named, such as most elements' outer s, or in no orbital, as between the atoms. Most metals' empty p shells aren't projected on, so their neighbours' counts and shares take in part of that weight.", "The remaining notes are on the crystal's structure and ground state.", "Without a U, r²SCAN can turn an insulating oxide or halide with moments into a metal.", "r²SCAN can give a metal moments that are too large, or that the real one lacks, and can choose the wrong order."], "caution": "The crystal's structure or ground state is in some doubt; see the notes after the results.", "structure": {"cell": {"a": 6.076, "b": 6.31, "c": 10.502, "beta": 126.07}, "sites": [["K", "2a", 0, 0, 0], ["K", "4e", 0.267, 0.0509, 0.7479], ["Zn", "2d", 0.5, 0, 0.5], ["F", "4e", 0.1996, 0.0367, 0.2903], ["F", "4e", 0.2803, 0.6775, 0.0387], ["F", "4e", 0.3858, 0.2439, 0.0585]], "relaxed_in": "r²SCAN", "starting_structure": "a calculated one from the Alexandria database"}, "values": {"filled_shells": {"K 3p": {"electrons_per_atom": 6.0, "centre_eV": -10.21, "lower_mark_eV": -10.4, "upper_mark_eV": -10.0}, "Zn 3d": {"electrons_per_atom": 9.7, "centre_eV": -4.73, "lower_mark_eV": -5.5, "upper_mark_eV": -2.0}, "F 2p": {"electrons_per_atom": 5.7, "centre_eV": -1.73, "lower_mark_eV": -3.9, "upper_mark_eV": -0.8}}, "states_at_the_fermi_level_per_eV_per_atom": 0.69, "mean_states_per_eV_per_atom_in_ranges_from_the_fermi_level": {"−1.5 to 0 eV": 1.16, "−0.3 to 0 eV": 0.33, "0 to 0.3 eV": 0.34, "0 to 1.5 eV": 0.067}, "shares_at_the_fermi_level_percent": {"F 2p": 73, "Zn 3d": 25, "the rest": 2}, "states_at_the_fermi_level_per_eV_per_atom_of_its_element": {"Zn 3d": 1.69, "F 2p": 0.84}}, "ground_state": {"method": "r²SCAN", "program": "our DFT code", "energy_above_hull_meV_per_atom": 10, "magnetic_order": "ferromagnetic", "kind_of_order_is_decided_in_this_method": false}, "notes_on_the_results": {"notes": ["Within 1.5 eV of the Fermi level the density of states, per eV and atom and averaged over about 0.1 eV, is highest (2.59) at −1.15 eV. It stays above half of that from −2.03 to −0.78 eV, which reaches beyond those 1.5 eV. Within 1.5 eV of the Fermi level it is lowest (0.000) at the upper end of that range.", "The remaining notes are on the crystal's structure and ground state.", "Another structure of this formula, one built by analogy with a form of K₃GaF₆, in space group I4/m, lies 8 meV per atom below the crystal.", "The magnetic order is undecided, since the lowest states are too close to rank with confidence."]}, "run_times": {"this_property": ["Our DFT code, r²SCAN single point with density of states (20 atoms, 180 k-points, 968-point k-mesh for the density of states, spin-polarised): 2.0 min on 16 vCPUs (AMD EPYC)."]}}